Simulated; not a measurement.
{"formula": "C12H8ClNO5S", "space_group": "P-1", "property": "electric field gradients and quadrupole couplings", "method": {"name": "r²SCAN+rVV10", "program": "dft", "known_error": "In our tests on 74 crystals, 83 quadrupole couplings of various elements lay typically 10% from the measured ones, and within 25% four times in five, though small ones can be far off."}, "notes": ["The gradients are for atoms at rest. Vzz is the tensor's principal value of largest size. A coupling is the size of eQVzz/h, for the isotope's tabulated quadrupole moment Q (Stone, IAEA, INDC(NDS)-0833, 2021). A site's number counts its element's sites in the structure's order.", "Our tests had no ²H, and no ¹⁴N in a molecule. Where water or a CH₃, NH₃ or NH₄ group turns, a measured coupling is an average, and can be far smaller.", "The remaining notes are on the crystal's structure and ground state.", "In a crystal of molecules, the gap in r²SCAN+rVV10 was typically 35 to 45% narrower than by G₀W₀ in our tests."], "caution": "Some of these results are doubtful; see the notes after them.", "structure": {"cell": {"a": 7.387, "b": 8.374, "c": 10.746, "alpha": 68.02, "beta": 82.31, "gamma": 78.28}, "sites": [["C", "2i", -0.0005, 0.4617, 0.3516], ["C", "2i", 0.0388, 0.8062, 0.6741], ["C", "2i", 0.1082, 0.6405, 0.6726], ["C", "2i", 0.1451, 0.1287, 0.3544], ["C", "2i", 0.1834, 0.3931, 0.3789], ["C", "2i", 0.2039, 0.9469, 0.8998], ["C", "2i", 0.2342, 0.7803, 0.9968], ["C", "2i", 0.2567, 0.2245, 0.383], ["C", "2i", 0.3531, 0.0287, 0.8321], ["C", "2i", 0.4379, 0.2271, 0.0428], ["C", "2i", 0.413, 0.6923, 0.0258], ["C", "2i", 0.4683, 0.0583, 0.1378], ["H", "2i", 0.06, 0.4087, 0.6497], ["H", "2i", 0.1262, 0.8811, 0.6949], ["H", "2i", 0.064, 0.015, 0.8775], ["H", "2i", 0.1182, 0.7177, 0.0517], ["H", "2i", 0.2703, 0.4702, 0.3981], ["H", "2i", 0.334, 0.1605, 0.759], ["H", "2i", 0.3985, 0.1689, 0.4076], ["H", "2i", 0.4379, 0.5629, 0.1017], ["O", "2i", 0.0999, 0.8261, 0.3552], ["O", "2i", 0.317, 0.9722, 0.19], ["O", "2i", 0.3761, 0.4444, 0.6685], ["O", "2i", 0.3869, 0.654, 0.7377], ["O", "2i", 0.3958, 0.8497, 0.4294], ["N", "2i", 0.3045, 0.5746, 0.6946], ["S", "2i", 0.2427, 0.9235, 0.3454], ["Cl", "2i", 0.2135, 0.3343, 0.0084]], "relaxed_in": "r²SCAN+rVV10", "starting_structure": "a measured one from the Crystallography Open Database"}, "values": {"sites": {"C1": {"Vzz_1e21_V_per_m2": 3.68, "asymmetry": 0.25}, "C2": {"Vzz_1e21_V_per_m2": 3.38, "asymmetry": 0.28}, "C3": {"Vzz_1e21_V_per_m2": -2.94, "asymmetry": 0.65}, "C4": {"Vzz_1e21_V_per_m2": -2.14, "asymmetry": 0.17}, "C5": {"Vzz_1e21_V_per_m2": 3.28, "asymmetry": 0.15}, "C6": {"Vzz_1e21_V_per_m2": 2.9, "asymmetry": 0.1}, "C7": {"Vzz_1e21_V_per_m2": 2.94, "asymmetry": 0.1}, "C8": {"Vzz_1e21_V_per_m2": 3.9, "asymmetry": 0.28}, "C9": {"Vzz_1e21_V_per_m2": 2.75, "asymmetry": 0.34}, "C10": {"Vzz_1e21_V_per_m2": -3.22, "asymmetry": 0.97}, "C11": {"Vzz_1e21_V_per_m2": 2.74, "asymmetry": 0.38}, "C12": {"Vzz_1e21_V_per_m2": 3.54, "asymmetry": 0.86}, "H1": {"Vzz_1e21_V_per_m2": 2.84, "asymmetry": 0.03, "isotope": "2H", "quadrupole_coupling_size_MHz": 0.197, "highest_NQR_line_MHz": 0.149}, "H2": {"Vzz_1e21_V_per_m2": 2.82, "asymmetry": 0.04, "isotope": "2H", "quadrupole_coupling_size_MHz": 0.195, "highest_NQR_line_MHz": 0.148}, "H3": {"Vzz_1e21_V_per_m2": 2.84, "asymmetry": 0.05, "isotope": "2H", "quadrupole_coupling_size_MHz": 0.196, "highest_NQR_line_MHz": 0.15}, "H4": {"Vzz_1e21_V_per_m2": 2.9, "asymmetry": 0.06, "isotope": "2H", "quadrupole_coupling_size_MHz": 0.201, "highest_NQR_line_MHz": 0.153}, "H5": {"Vzz_1e21_V_per_m2": 2.81, "asymmetry": 0.05, "isotope": "2H", "quadrupole_coupling_size_MHz": 0.194, "highest_NQR_line_MHz": 0.148}, "H6": {"Vzz_1e21_V_per_m2": 2.82, "asymmetry": 0.07, "isotope": "2H", "quadrupole_coupling_size_MHz": 0.195, "highest_NQR_line_MHz": 0.15}, "H7": {"Vzz_1e21_V_per_m2": 2.81, "asymmetry": 0.05, "isotope": "2H", "quadrupole_coupling_size_MHz": 0.194, "highest_NQR_line_MHz": 0.148}, "H8": {"Vzz_1e21_V_per_m2": 2.79, "asymmetry": 0.07, "isotope": "2H", "quadrupole_coupling_size_MHz": 0.193, "highest_NQR_line_MHz": 0.148}, "O1": {"Vzz_1e21_V_per_m2": 11.7, "asymmetry": 0.05, "isotope": "17O", "quadrupole_coupling_size_MHz": 7.22, "highest_NQR_line_MHz": 2.16}, "O2": {"Vzz_1e21_V_per_m2": 17.1, "asymmetry": 0.87, "isotope": "17O", "quadrupole_coupling_size_MHz": 10.6, "highest_NQR_line_MHz": 2.86}, "O3": {"Vzz_1e21_V_per_m2": -22.2, "asymmetry": 0.64, "isotope": "17O", "quadrupole_coupling_size_MHz": 13.8, "highest_NQR_line_MHz": 3.87}, "O4": {"Vzz_1e21_V_per_m2": -22.2, "asymmetry": 0.65, "isotope": "17O", "quadrupole_coupling_size_MHz": 13.7, "highest_NQR_line_MHz": 3.85}, "O5": {"Vzz_1e21_V_per_m2": 11.1, "asymmetry": 0.19, "isotope": "17O", "quadrupole_coupling_size_MHz": 6.88, "highest_NQR_line_MHz": 2.05}, "N": {"Vzz_1e21_V_per_m2": -2.3, "asymmetry": 0.09, "isotope": "14N", "quadrupole_coupling_size_MHz": 1.14, "highest_NQR_line_MHz": 0.879}, "S": {"Vzz_1e21_V_per_m2": 7.99, "asymmetry": 0.07, "isotope": "33S", "quadrupole_coupling_size_MHz": 13.4, "highest_NQR_line_MHz": 6.71}, "Cl": {"Vzz_1e21_V_per_m2": 35.7, "asymmetry": 0.14, "Vzz_axis": "towards a neighbouring C", "isotope": "35Cl", "quadrupole_coupling_size_MHz": 70.6, "highest_NQR_line_MHz": 35.4}}}, "ground_state": {"method": "r²SCAN+rVV10", "program": "dft", "energy_above_hull_meV_per_atom": 401, "magnetic_order": "none"}, "notes_on_the_results": {"notes": ["By Löwdin's projections, Cl's p orbital along the axis of Vzz holds 1.27 electrons, and the two across it 1.94 each on average. These counts move charge from anions to cations, so they compare only between sites with like neighbours, and to about 0.03 electron. In our tests such counts followed large changes of a gradient, but not always those of about 10%.", "Where the asymmetry is near 1, Vzz's sign and axis say little."]}, "run_times": {"this_property": ["r²SCAN+rVV10 single point with electric field gradients (56 atoms, 72 k-points): 23 s on 16 vCPUs (AMD EPYC).", "r²SCAN+rVV10 single point (56 atoms, 72 k-points): 32 s on 16 vCPUs (AMD EPYC).", "Together these used 15 vCPU-minutes."]}}